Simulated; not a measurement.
{"formula": "MnS", "space_group": "F-43m", "property": "relaxed structure and ground state", "method": {"name": "MS2", "program": "VASP 6.6.1", "in_general": "The crystal is relaxed with density functional theory in VASP, a plane-wave PAW code, using MS2, a meta-GGA functional, with spin. DFT starts from a learned potential's guess (PET-MAD or PET-OMat) where that lies near the starting structure, and from the starting structure too where the guess goes far. A few collinear magnetic orders are tried wherever a moment survives, and the relaxation keeps the starting symmetry unless such an order lowers it. All this is at 0 K, for perfectly ordered crystals, without zero-point energy, spin–orbit coupling, a Hubbard U or long-range dispersion forces. VASP gives the energies, forces and stresses, and our own optimiser moves the atoms and the cell, with the stress corrected for the finite cutoff. In our tests, runs on one structure settled in states up to 0.17 eV per atom apart, and volumes were up to 8% too small."}, "values": {"volume_Å3_per_atom": 21.08, "density_g_per_cm3": 3.43, "formation_energy_eV_per_atom": -0.83, "band_gap_eV": 1.84, "least_direct_gap_eV": 1.94, "magnetic_order": "antiferromagnetic", "net_spin_moment_μB_per_formula_unit": 0.0, "largest_atomic_spin_moment_μB": 4.07}, "structure": {"cell": {"a": 5.524}, "sites": [["Mn", "4a", 0, 0, 0], ["S", "4c", 0.25, 0.25, 0.25]], "relaxed_in": "MS2", "starting_structure": "a measured one from the Crystallography Open Database", "before_relaxation": {"space_group": "F-43m", "cell": {"a": 5.6}, "sites": [["Mn", "4a", 0, 0, 0], ["S", "4c", 0.25, 0.25, 0.25]]}}, "measured": ["Measured at an unlisted temperature: a = 5.600 Å (Wyckoff, Crystal Structures, volume 1, 1963; COD 9008854). The relaxed volume is 4.0% smaller."], "notes_on_the_results": {"notes": ["Relaxed MnS: space group F-43m, 2 atoms in the primitive cell, 21.08 Å³ per atom, 3.43 g/cm³", "Neighbours: Mn has 4 S at 2.39 Å [MnS₄ tetrahedron]. S has 4 Mn at 2.39 Å. The shortest Mn–Mn distance is 3.91 Å.", "Formation energy: −0.830 eV per atom, from antiferromagnetic distorted δ-Mn (space group I4/mmm, not its usual form) and orthorhombic S₈ (space group Fddd).", "Magnetism: antiferromagnetic, with no net moment. Spins are opposed in 2/3 of the Mn–Mn pairs at 3.91 Å and in 1/3 at 5.52 Å. The moments within atomic spheres, whose radii are about 0.4 of each atom's shortest bond and so grow with it, are Mn ±4.07 μB.", "This is the lowest state found from four collinear starts. On the structure relaxed from parallel spins, rougher runs with fewer k-points give the states these energies in meV per Mn, by the share of Mn–Mn pairs that are opposed: this order (2/3 at 3.99 Å and 1/3 at 5.64 Å), −185; 2/3 at 3.99 Å and none at 5.64 Å, −182; half at 3.99 Å and all at 5.64 Å, −140; parallel, 0. With each relaxed and with the full k-points, this state lies 213 meV per Mn below parallel spins.", "This order strains the crystal by up to 1.0%, which is averaged out in the structure above.", "Band gap (MS2): 1.84 eV, indirect. The least direct gap is 1.94 eV. That is in the zone of the magnetic cell, which is 4 times as large as the crystal's primitive cell and folds its bands."]}, "run_times": {"this_calculation": ["VASP, MS2 single point, 11 runs (spin-polarised): from 54 s (2 atoms, 5×5×5 k-mesh, light settings) to 8.8 min (8 atoms, 64 k-points, light settings) on 4 vCPUs, summing to 35 min.", "VASP, MS2 single point (8 atoms, 128 k-points, spin-polarised): 4.7 min on 16 vCPUs (Intel Xeon).", "The learned potential PET-OMat, finite-difference Hessian to precondition DFT's relaxation, 3 runs: from 8 s (4 atoms) to 10 s (2 atoms) on 4 vCPUs (AMD EPYC), summing to 27 s.", "VASP, MS2 relaxation (2 atoms, 6×6×6 k-mesh, spin-polarised, 2 steps): 2.7 min on 4 vCPUs (Intel Xeon).", "VASP, MS2 relaxation, 2 runs (spin-polarised, 4 steps): 3.8 min (4 atoms, 64 k-points) and 9.4 min (8 atoms, 32 k-points) on 16 vCPUs.", "VASP, MS2 single point with band energies (8 atoms, 128 k-points, bands at 77 k-points, spin-polarised): 14 min on 16 vCPUs (AMD EPYC).", "Together these used 11 vCPU-hours."]}}